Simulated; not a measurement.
{"formula": "SrCuGaAl", "space_group": "R3m", "property": "relaxed structure and formation energy", "method": {"name": "r²SCAN", "program": "dft", "known_error": "On alloys and other crystals with few anions or none in our tests, it missed measured formation enthalpies by 0.05 eV per atom and volumes by 1.5% on average. Its competing phases and elements may have used any of our builds. Put on one zero, their energies agreed within 0.13 meV per atom in nine of ten, but about one magnetic run in fifty ended in another state."}, "notes": ["A learned potential took the relaxation's first steps, and DFT finished it. No distortion of lower symmetry was looked for, except any that an order of spins or orbitals brings, so the crystal may be unstable against one.", "The hull is built from a list of measured and predicted phases of these elements, in the same method. Most of those were relaxed by a learned potential and then loosely by DFT, which in a few left the potential's cell as it was.", "In our tests the cohesive energies of 22 transition metals missed by 0.4 eV per atom on average, and a compound carries its elements' errors in proportion.", "The states at the Fermi level are averaged over about 0.1 eV.", "The formation energy is relative to fcc Sr (ferromagnetic in r²SCAN, unlike the real metal; the moments lower that metal by about 8 meV per Sr atom), fcc Cu, α-Ga and fcc Al.", "Our list of phases has no other structure of this formula, so none was compared."], "values": {"formation_energy_eV_per_atom": -0.342, "energy_above_hull_meV_per_atom": 92, "cohesive_energy_eV_per_atom": 3.37, "band_gap_eV": 0.0, "states_at_fermi_level_per_eV_per_atom": 0.38, "unenhanced_sommerfeld_coefficient_mJ_per_K2_per_mol_of_atoms": 0.9, "density_g_per_cm3": 4.63, "volume_Å3_per_atom": 22.23, "magnetic_order": "none", "dimensions_of_bonding": 3, "is_polar": true, "nearest_neighbours_Å": {"Cu–Al": 2.46, "Cu–Ga": 2.64, "Sr–Cu": 3.17}, "neighbours": {"Sr": "4 Cu (1 at 3.17 and 3 at 3.50 Å), 4 Ga (3 at 3.30 and 1 at 3.46 Å) and 3 Al at 3.46 Å", "Cu": "3 Al at 2.46 Å, 3 Ga at 2.64 Å and 4 Sr (1 at 3.17 and 3 at 3.50 Å)", "Ga": "3 Cu at 2.64 Å, 3 Al at 2.66 Å and 4 Sr (3 at 3.30 and 1 at 3.46 Å)", "Al": "3 Cu at 2.46 Å, 3 Ga at 2.66 Å and 3 Sr at 3.46 Å"}, "lowest_mixture_of_other_formulas": [{"formula": "SrCu7Al6", "space_group": "Cmcm", "share_of_atoms": 0.5, "formation_energy_eV_per_atom": -0.351, "structure_is_by_analogy": true}, {"formula": "Sr8Ga7", "space_group": "P2_13", "share_of_atoms": 0.218, "formation_energy_eV_per_atom": -0.481, "structure_is_from": "the Materials Project"}, {"formula": "SrGa2", "space_group": "P6/mmm", "share_of_atoms": 0.186, "formation_energy_eV_per_atom": -0.602, "structure_is_from": "the Materials Project"}, {"formula": "Sr3Ga2Al3", "space_group": "P6_3/mmc", "share_of_atoms": 0.095, "formation_energy_eV_per_atom": -0.426, "structure_is_by_analogy": true}], "energy_above_that_mixture_meV_per_atom": 92}, "structure": {"cell": {"a": 4.257, "c": 16.995}, "sites": [["Sr", "3a", 0, 0, 0], ["Cu", "3a", 0, 0, 0.1867], ["Ga", "3a", 0, 0, 0.7964], ["Al", "3a", 0, 0, 0.5231]], "relaxed_in": "r²SCAN", "before_relaxation": {"source": "a calculated one from the Alexandria database", "space_group": "R3m", "cell": {"a": 4.29, "c": 17.086}, "sites": [["Sr", "3a", 0, 0, 0], ["Cu", "3a", 0, 0, 0.1888], ["Ga", "3a", 0, 0, 0.7947], ["Al", "3a", 0, 0, 0.5252]]}}, "notes_on_the_results": {"notes": ["No moments survive from a start with parallel spins."]}, "run_times": {"relaxation_and_ground_state": ["The learned potential PET-MAD, first guess at the structure, which DFT may not use (4 atoms): 10 s on 4 vCPUs (Intel Xeon).", "r²SCAN single point, 3 runs (4 atoms): from 6 s (320 k-points, light settings) to 9 s (320 k-points, spin-polarised, light settings) on 4 vCPUs (AMD EPYC), summing to 22 s.", "r²SCAN relaxation (4 atoms, 500 k-points, 6 steps): 18 s on 4 vCPUs (AMD EPYC).", "r²SCAN relaxation (4 atoms, 2,560 k-points, 6 steps): 17 s on 16 vCPUs (AMD EPYC).", "r²SCAN single point with band energies (4 atoms, 675 k-points, bands at 264 k-points): 20 s on 4 vCPUs (AMD EPYC).", "Together these used 9.2 vCPU-minutes."]}}